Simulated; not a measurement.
{"formula": "YCuSbO", "space_group": "P4/nmm", "property": "band gap", "method": {"name": "HSE06, without phonons or spin–orbit coupling, but for the values that name the coupling", "program": "dft", "known_error": "In our tests HSE06 closed several narrow gaps, of up to 0.3 eV, and an optical one of 0.75 eV. A zero can also be false where the real crystal has a lower symmetry."}, "notes": ["The calculation keeps the crystal's symmetry, so it could miss a gap that needs orbitals or charges to order, or atoms to pair."], "values": {"band_gap_eV": 0.0, "band_gap_with_spin_orbit_eV": 0.0}, "structure": {"origin_choice": 2, "cell": {"a": 3.863, "c": 9.99}, "sites": [["Y", "2c", 0.25, 0.25, 0.3891], ["Cu", "2a", 0.75, 0.25, 0], ["Sb", "2c", 0.25, 0.25, 0.8223], ["O", "2b", 0.75, 0.25, 0.5]], "relaxed_in": "r²SCAN", "starting_structure": "a guess, made by putting other elements into a structure that a learned potential had relaxed, and scaling its cell"}, "ground_state": {"method": "r²SCAN", "program": "dft", "energy_above_hull_meV_per_atom": 31, "band_gap_eV": 0.0, "band_gap_with_spin_orbit_eV": 0.0, "magnetic_order": "none"}, "notes_on_the_results": {"notes": ["When HSE06 is made self-consistent with spin–orbit coupling, there is still no gap."]}, "run_times": {"this_property": ["HSE06 single point with band energies (8 atoms, 147 k-points, bands at 8 k-points): 24 s on 16 vCPUs (AMD EPYC).", "HSE06 single point (8 atoms, 147 k-points): 19 s on 16 vCPUs (AMD EPYC).", "r²SCAN+SOC single point with band energies (8 atoms, 196 k-points, with a search for the band edges over many further k-points): 11 s on 16 vCPUs (AMD EPYC).", "HSE06+SOC single point with band energies (8 atoms, 147 k-points, bands at 2 k-points): 86 s on 32 vCPUs (AMD EPYC).", "Together these used 60 vCPU-minutes."]}}